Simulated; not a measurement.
{"material": "amorphous Al₅₂B₄₈ oxynitride with 24% N", "nominal_atomic_percent": {"Al": 22.23, "B": 20.52, "N": 13.74, "O": 43.51}, "how_its_cells_were_made": "The learned potential PET-MAD-S 1.6 cooled 6 melts of about 101 atoms (starting temperature 3300 to 3800 K) at 91 to 110 K/ps, with its pressure corrected to DFT's, to 45% of their starting temperature, and then to 300 K in a few ps. VASP, in r²SCAN+rVV10 without spin, then relaxed each glass's atoms and volume at 0 K. Springs kept the hot anions from pairing. So fast a quench leaves more disorder than a real glass has, and the composition may really crystallise or unmix.", "caution": "Some of these results are doubtful; see the notes after them.", "cells": 6, "density": {"method": "The volume that VASP's r²SCAN+rVV10 gave after the learned potential's quench.", "known_error": "It was 4% from the measured density (root mean square) in 45 oxide glasses and dense films.", "g_per_cm3": 2.66}, "thermal_conductivity": {"method": "Calculated by the harmonic theory of Allen and Feldman, in r²SCAN+rVV10 without spin, by our plane-wave PAW DFT code. That relaxed each cell's atoms again at its volume, to 0.003 eV/Å, and found its force constants by perturbation theory, at 500 eV and Γ. They were interpolated to 4×4×4 wavevectors, with the long-ranged forces of the Born charges. A mode's diffusivity sums its couplings to the others by the heat flux, and we gave that sum's delta function a Gaussian's standard deviation of 1.8 to 1.9 meV, which is four spacings of the lower half of the modes. The modes have Bose–Einstein statistics, and the structure is frozen at every temperature. Anharmonicity, the long free paths of sound waves, any electrons' heat and a film's interfaces are left out.", "known_error": "It usually reads low, and it failed its check on films. For about 55 bulk oxide glasses at room temperature, it gave a median 0.8 of the measured value, and 0.65 to 1.1 for eight in ten. About a quarter of those were measured as diffusivities, which we multiplied by our own heat capacities. For 19 oxide and nitride films the median was 0.8 too, but that range was 0.5 to 1.6, and it predicted the changes between one laboratory's films no better than assuming none. In–Zn and In–Ga–Zn oxides read 0.45 to 0.75, and no oxide of Hf or Zr could be checked. Other temperatures are nearly unchecked, and the cold values can be much lower still, as Si₃N₄'s was at 100 K.", "numerical_tests": "In tests on three to fourteen oxide cells each, other k-points, a higher cutoff or HSE06 moved the value at 300 K by under 2%. Twice the atoms moved Al₂O₃'s by 2%, and SiO₂'s by −1 ± 8%. VASP's force constants, with our own sum, agreed within 3% in two cells.", "cautions": ["Some of these results are doubtful; see the notes after them."], "at_300_k_w_per_m_k": 1.05, "its_standard_error_over_the_cells": 0.02, "by_cell_at_300_k_w_per_m_k": {"1": 0.979, "2": 1.12, "3": 1.05, "4": 1.06, "5": 1.06, "6": 1.04}, "thermal_diffusivity_at_300_k_mm2_per_s": 0.481, "by_temperature_w_per_m_k": {"100 K": 0.438, "150 K": 0.662, "200 K": 0.831, "250 K": 0.957, "300 K": 1.05, "400 K": 1.18, "500 K": 1.26, "600 K": 1.31}, "notes_on_the_results": {"cautions": ["In cell 4, some interpolated modes away from Γ are imaginary, and are left out."]}}, "minimum_thermal_conductivity": {"method": "Cahill and Pohl's formula, for comparison, with the speeds of sound from Voigt's averages of VASP's r²SCAN+rVV10 elastic constants. For those a learned potential proposed how the ions follow a strain.", "known_error": "For about 75 oxides and nitrides, the value at 300 K was a median 1.0 times the measured one, and 0.7 to 1.6 for eight in ten. Such cells' Young's moduli average about a fifth under the measured ones, so the speeds are probably a tenth low.", "longitudinal_and_transverse_speeds_km_per_s": [7.64, 4.25], "at_300_k_w_per_m_k": 1.4, "at_high_temperature_w_per_m_k": 1.8}, "thermodynamics": {"method": "Our harmonic sums over the same r²SCAN+rVV10 modes of our DFT code, at constant volume.", "known_error": "They weren't checked against measurements. They leave out anharmonicity, expansion, the glass transition and the configurational entropy.", "heat_capacity_j_per_g_k": {"100 K": 0.242, "150 K": 0.414, "200 K": 0.571, "250 K": 0.707, "300 K": 0.821, "400 K": 0.993, "500 K": 1.11, "600 K": 1.19}, "vibrational_entropy_at_300_k_j_per_k_and_mole_of_atoms": 11.7, "zero_point_energy_mev_per_atom": 112.0}, "vibrations": {"method": "Our sums over the same harmonic r²SCAN+rVV10 modes and Allen–Feldman diffusivities of our DFT code, with the cells pooled. A participation ratio is 1 where all atoms share a mode's energy equally.", "known_error": "They weren't checked against measurements. In four cells of various glasses, VASP's wavenumbers agreed within about 5 cm⁻¹ (root mean square). So small a cell describes the lowest band poorly, and overstates a localised mode's participation ratio.", "columns": ["per cent of the modes", "their mean diffusivity in mm²/s", "per cent of the conductivity at 300 K", "their mean participation ratio at Γ", "per cent of the infrared intensity at Γ, by the Born charges of every cell"], "by_wavenumber_per_cm": {"0 to 100": [2.6, 1.117, 10.7, 0.31, 0.2], "100 to 200": [10.0, 0.676, 23.8, 0.4, 0.8], "200 to 300": [11.9, 0.576, 22.5, 0.43, 2.0], "300 to 400": [11.2, 0.495, 16.4, 0.42, 4.1], "400 to 500": [9.6, 0.421, 10.3, 0.41, 5.2], "500 to 600": [9.4, 0.327, 6.6, 0.39, 6.9], "600 to 700": [10.8, 0.244, 4.6, 0.35, 10.6], "700 to 800": [9.2, 0.231, 3.0, 0.3, 11.3], "800 to 900": [5.9, 0.183, 1.2, 0.18, 8.1], "900 to 1000": [3.9, 0.104, 0.3, 0.13, 4.5], "1000 to 1100": [2.7, 0.073, 0.1, 0.1, 3.8], "1100 to 1200": [2.3, 0.097, 0.1, 0.1, 6.0], "1200 to 1300": [3.6, 0.14, 0.2, 0.1, 10.8], "1300 to 1400": [2.7, 0.159, 0.1, 0.09, 10.4], "1400 to 1500": [2.9, 0.238, 0.1, 0.09, 11.1], "1500 to 1600": [0.9, 0.167, 0.0, 0.04, 2.7], "1600 to 1700": [0.1, 0.034, 0.0, 0.03, 0.2], "1800 to 1900": [0.1, 0.02, 0.0, 0.02, 0.3], "1900 to 2000": [0.1, 0.046, 0.0, 0.02, 0.7], "2000 to 2100": [0.1, 0.074, 0.0, 0.02, 0.4]}}, "dielectric_response": {"method": "Perturbation theory in r²SCAN+rVV10 by our DFT code, on a shifted 2×2×2 mesh, with the ions' part from the harmonic modes at Γ. One soft mode can dominate that part in a cell, so these are medians over every cell.", "known_error": "These weren't themselves checked against measurements. In 356 oxide cells both constants were a median 2% above those of a method in VASP, whose static constant erred by about 25% against measured oxides. That one was 1.6 to 1.8 times too high for five of nine films with much La or Zr, and only 0.4 to 0.6 of the four highest measured constants, those of Nb₂O₅, SrTa₂O₆, LaLuO₃ and a bismuth borate.", "electronic_dielectric_constant": 2.89, "static_dielectric_constant": 6.8, "mean_born_charges_e": {"Al": 2.78, "B": 2.11, "N": -2.03, "O": -1.78}}, "notes_on_the_results": {"caution": ["In these cells, as last relaxed in r²SCAN+rVV10 by our DFT code, boron has only two neighbours within 2 Å at 4 of 124 sites. The learned potential's fast quench often leaves such atoms, which a real glass needn't have. In r²SCAN+rVV10, cells with them typically have a harmonic mode at 1,800 to 2,100 cm⁻¹, which cells without them lack."]}, "run_times": ["r²SCAN+rVV10 relaxation, perturbation theory with a field and Allen–Feldman sums in our DFT code, 6 runs (96 to 103 atoms): 270 to 419 s each on 16 vCPUs (AMD EPYC)."]}